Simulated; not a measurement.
{"formula": "Co2NiPt", "space_group": "Pmm2", "property": "band gap", "method": {"name": "HSE06, without phonons or spin–orbit coupling", "program": "dft", "known_error": "In our tests HSE06 closed several narrow gaps, of up to 0.3 eV, and an optical one of 0.75 eV. A zero can also be false where the real crystal has a lower symmetry."}, "notes": ["The remaining notes are on the crystal's structure and ground state.", "r²SCAN puts the magnetic metals Cr, Fe and Co too low in energy beside many of their compounds, so one that has been made can seem unstable, most of all where that element is among its competing phases.", "r²SCAN can give a metal moments that are too large, or that the real one lacks, and can choose the wrong order."], "structure": {"cell": {"a": 2.671, "b": 3.376, "c": 5.343}, "sites": [["Co", "1a", 0, 0, 0], ["Co", "1d", 0.5, 0.5, 0.2268], ["Ni", "1a", 0, 0, 0.4561], ["Pt", "1d", 0.5, 0.5, 0.7262]], "relaxed_in": "r²SCAN", "starting_structure": "a calculated one from the Alexandria database"}, "values": {"band_gap_eV": 0.0}, "ground_state": {"method": "r²SCAN", "program": "dft", "energy_above_hull_meV_per_atom": 72, "band_gap_eV": 0.0, "band_gap_with_spin_orbit_eV": 0.0, "magnetic_order": "ferromagnetic"}, "notes_on_the_results": {"notes": ["Neither spin has a gap at the Fermi level in HSE06.", "The remaining notes are on the crystal's structure and ground state.", "The crystal lies 72 meV per atom above another structure of this formula, one from our own calculations in space group Cmcm."]}, "run_times": {"this_property": ["HSE06 single point with band energies (4 atoms, 400 k-points, bands at 12 k-points, spin-polarised): 66 s on 16 vCPUs (Intel Xeon).", "HSE06 single point (4 atoms, 400 k-points, spin-polarised): 43 s on 16 vCPUs (Intel Xeon).", "Together these used 29 vCPU-minutes."]}}